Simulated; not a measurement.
{"formula": "C12H10Co2O11S2", "space_group": "C2/c", "property": "band gap", "method": {"name": "HSE06, without phonons or spin–orbit coupling", "program": "dft", "known_error": "In our tests on 44 magnetic insulators of 3d metals, HSE06 missed the measured gap, mostly an edge of absorption, by 0.7 eV on average, and was usually too wide."}, "notes": ["The least direct gap is taken within one spin.", "Excitations within a partly filled d shell can absorb light far below this gap.", "Coordinates of k are in the reciprocal axes of the conventional cell.", "The remaining notes are on the crystal's structure and ground state.", "r²SCAN+rVV10 can choose the wrong magnetic order, or give one to a crystal that really has none."], "caution": "The crystal's structure or ground state is in some doubt; see the notes after the results.", "structure": {"cell": {"a": 19.679, "b": 7.397, "c": 10.599, "beta": 102.58}, "sites": [["Co", "8f", 0.0069, 0.1764, 0.0841], ["H", "8f", 0.0302, 0.3154, 0.6449], ["H", "8f", 0.0344, 0.4396, 0.917], ["H", "8f", 0.041, 0.0637, 0.759], ["H", "8f", 0.1787, 0.4516, 0.0301], ["H", "8f", 0.1838, 0.0794, 0.9328], ["C", "8f", 0.1088, 0.3466, 0.3075], ["C", "8f", 0.1198, 0.0929, 0.6229], ["C", "8f", 0.1818, 0.3995, 0.3558], ["C", "8f", 0.1915, 0.0753, 0.6091], ["C", "8f", 0.2102, 0.4943, 0.467], ["C", "8f", 0.2171, 0.0101, 0.0131], ["O", "4e", 0, 0.0186, 0.25], ["O", "8f", 0.0136, 0.3194, 0.919], ["O", "8f", 0.0684, 0.3563, 0.3863], ["O", "8f", 0.0718, 0.023, 0.5329], ["O", "8f", 0.0919, 0.2918, 0.1924], ["O", "8f", 0.1077, 0.1723, 0.7205], ["S", "8f", 0.2438, 0.3288, 0.2759]], "relaxed_in": "r²SCAN+rVV10", "starting_structure": "a measured one from the Crystallography Open Database"}, "values": {"band_gap_eV": 3.41, "gap_type": "between opposite spins", "valence_top_at": "Γ", "conduction_bottom_at": "zone-boundary point k = (1, 0, 0)", "least_direct_gap_eV": 3.48, "least_direct_gap_at": "zone-boundary point k = (1, 0, 0)"}, "ground_state": {"method": "r²SCAN+rVV10", "program": "dft", "energy_above_hull_meV_per_atom": 159, "band_gap_eV": 1.55, "magnetic_order": "ferromagnetic", "kind_of_order_is_decided_in_this_method": false}, "notes_on_the_results": {"notes": ["The valence top is in the majority spin, and the conduction bottom in the other.", "The remaining notes are on the crystal's structure and ground state.", "The magnetic order is undecided, since the lowest states are too close to rank with confidence."]}, "run_times": {"this_property": ["HSE06 single point with band energies (74 atoms, 12 k-points, bands at 3 k-points, spin-polarised): 1.8 min on 32 vCPUs (AMD EPYC)."]}}